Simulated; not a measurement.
{"material": "amorphous Hf₀.₉Y₀.₁O₁.₉₅ on 4H-SiC", "family": "amorphous insulators on GaN and silicon carbide", "design": {"channel": "4H-SiC", "host": "Hf", "guest": "Y", "share": 0.1, "nitrogen": 0}, "what": "band alignment of amorphous Hf₀.₉Y₀.₁O₁.₉₅ on 4H-SiC(0001)", "method": "The line-up is the mean of 10 stacks in r²SCAN, and the insulator's edges are the median of 6 vibrating cells in dielectric-dependent PBE0. All were quenched with the learned potential PET-MAD. The channel's edges are HSE06's, with spin–orbit coupling. The code is our DFT code, but for the channel's lattice and spin–orbit shift and the permittivity, which are VASP's. The interfaces are abrupt, with no interlayer. A stack has a gap if r²SCAN gives it over 0.3 eV at its one k-point. The others are averaged in, and the barriers are unsound if they are the majority. The optical permittivity is from r²SCAN in VASP.", "check_against_measurements": {"summary": "Barriers for holes were compared with 18 photoemission values from three groups, mostly of simple oxides on GaN. A change of insulator within one group's values was 0.63 eV off, against 1.03 eV for predicting no change, but among the metal oxides alone it was hardly better than predicting no change. Barriers for electrons failed the same check (1.6 eV off, no better than no change), and oxynitrides, the interface's own dipole and the other properties are unchecked.", "properties": {"barrier for holes": {"bar": "missed, with an error in a change of 0.63 eV, where 0.5 was allowed and predicting no change gives 1.03", "least_change_taken_as_resolved": "0.65 eV"}}, "failed": {"barrier for electrons": "an error in a change of 1.63 eV, against a bar of 0.50 and 1.60 for predicting no change"}}, "known_limit": "Against 12 measured cases on GaN and SiC, ten of this method's conduction edges were within about 0.8 eV, as often high as low. MgO's was about 3 eV too low, and that of an oxide of Al and Ti 1.5 eV too high. So a change in the barrier for electrons between insulators was no better than predicting none.", "caveats": ["By our own rule, a cell is partly crystallised if its cations' strongest Bragg peak is over half a perfect crystal's. Glassy ones have 0.15 to 0.4 of it, and some lie between.", "The hybrid's gaps of these glasses can miss those of real films by about 2 eV either way. Silica's is 9.9 eV against a measured 8.9 (Afanas'ev and Stesmans, 2000), and MgO's barriers on GaN are 2.3 eV for holes and 0.1 for electrons, against a measured 1.2 and 2.8 (Supardan and colleagues, 2019)."], "against_photoemission": "This very pair wasn't compared. In the check's HfO₂ on 4H-SiC, the insulator's conduction edge over the channel's valence edge is 0.23 eV above one group's measured value, and the barrier for holes is 0.57 eV above one group's measured value. This design may miss by another amount.", "percent_of_stacks_with_a_gap": 100.0, "channel_gap_ev": 3.137, "values": {"electron_barrier_ev": 0.918, "hole_barrier_ev": 2.115, "insulator_gap_ev": 6.17, "density_g_cm3": 8.477, "optical_permittivity": 4.051}, "standard_errors_of_sampling": {"electron_barrier_ev": 0.064, "hole_barrier_ev": 0.067, "insulator_gap_ev": 0.06, "density_g_cm3": 0.125, "optical_permittivity": 0.063}, "partly_crystallised_but_counted_with_the_rest": {"stacks": "0 of 10", "cells_of_the_glass": "0 of 6"}, "definitions": "The barrier for holes is the channel's valence edge less the insulator's, and that for electrons is the insulator's conduction edge less the channel's. By our own rule, the glass's valence edge passes over one filled level for every 20 anions, which in oxides usually puts it 0.2 to 0.7 eV under the highest, and with nitrogen can put it further. Its conduction edge passes over up to as many empty levels that are spread over fewer than ten atoms.", "run_times": ["r²SCAN and HSE06 on the channel's crystal in our DFT code (8 atoms): 8 s on 16 vCPUs (Intel Xeon).", "melt, quench and vibrations of the glass with PET-MAD, 6 runs (106 atoms): 2,317 to 2,906 s each on 4 vCPUs (AMD EPYC).", "r²SCAN relaxation of the glass in our DFT code, 6 runs (106 atoms): 122 to 735 s each on 16 vCPUs (AMD EPYC, Intel Xeon).", "levels of the glass in our DFT code, once with HSE06 and twice with dielectric-dependent PBE0, 6 runs (106 atoms): 489 to 1,132 s each on 16 vCPUs (AMD EPYC, Intel Xeon).", "melt and quench of the insulator on the channel with PET-MAD, 10 runs (286 atoms): 1,287 to 5,938 s each on 16 vCPUs (AMD EPYC).", "r²SCAN relaxation of the stack in our DFT code, 10 runs (382 atoms): 294 to 981 s each on 16 vCPUs (AMD EPYC, Intel Xeon)."]}